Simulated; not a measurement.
{"formula": "SiO2", "space_group": "P3_221", "property": "a dopant's or impurity's charge states, levels and formation energy", "of": {"defect": "Zn on Si's site"}, "series": ["Guests on Si's site in SiO2 (P3_221)", "Zn on Si's site in different crystals"], "results": {"r²SCAN": {"method": {"name": "r²SCAN supercell at one k-point, searched from several starting structures in PBEsol, corrected for its size, and set against HSE06's band edges, with the energies of the states that are stable or nearly so from a larger supercell of 162 atoms", "program": "VASP 6.6.1 for the supercells and the alignment of the band edges, and our DFT code for the host's permittivities, gap in HSE06 and competing phases, with our own scripts for the search, the relaxations and the size correction", "known_error": "As it's run here, against 16 measured levels of s and p elements on a site (12 in Si or Ge), this method was 0.09 eV off on average, or 7% of the gap (34% at worst), where guessing mid-gap is 31% off. That passed our mark. It gave no value for 2 more. The tests of the method as it's run here weren't blind: the calculation, and our rules for which values count, were refined after results on those cases had been seen, though nothing was fitted to them. Localised holes have come out as much as 0.8 eV too deep, which for Zn in Ga₂O₃ was 108% of the measured depth. Formation energies were checked only for 8 interstitial 3d metals in Si, and were 0.43 eV (16%) from measured ones on average, and mostly too low.", "formation_energies": "They are VASP's, all lowered by 0.07 eV, which is our DFT code's difference from it on single points at a charge of −2, each with its own elements. That is because VASP's PAW files here are lighter."}, "values": {"host_band_gap_in_HSE06_eV": 7.79, "stable_charges": [0, -1, -2], "further_charges_may_be_stable": true, "transition_levels": [{"charges": "0/-1", "above_valence_band_eV": null, "below_conduction_band_eV": null}, {"charges": "-1/-2", "rests_on": "the carrier's orbital in the distorted cell without it, which avoids self-interaction", "above_valence_band_eV": 4.43, "below_conduction_band_eV": 3.37, "kind": "hole localised at the defect"}], "formation_energy_with_fermi_level_at_valence_band_top_eV": {"0": null, "-1": 6.63, "-2": 11.05}, "formation_energy_with_fermi_level_in_mid_gap_eV": 2.73, "growth_for_these_energies": {"favours_the_defect": "most", "chemical_potentials_from_elements_at_0_K_eV": {"Zn": -2.3, "Si": -6.86}, "in_equilibrium_with": ["O₂ gas at 1000 K and 1 bar", "solid Zn₂SiO₄ from the Materials Project"]}, "unpaired_electrons": {"0": 2, "-1": 1, "-2": 0}}, "bader_charges": {"method": "Bader's partition of r²SCAN's density in our DFT code, on VASP's structures and spins, in units of e. They are usually much smaller than formal charges.", "by_the_cell's_charge": {"+3": {"guest": 1.41, "atom_that_it_replaces": 3.37, "nearest_neighbours": [{"element": "O", "count": 4, "mean_charge": -1.32, "in_the_perfect_crystal": -1.68}]}, "+2": {"guest": 1.36, "atom_that_it_replaces": 3.37, "nearest_neighbours": [{"element": "O", "count": 3, "mean_charge": -1.49, "in_the_perfect_crystal": -1.68}]}, "0": {"guest": 1.54, "atom_that_it_replaces": 3.37, "nearest_neighbours": [{"element": "O", "count": 4, "mean_charge": -1.27, "in_the_perfect_crystal": -1.68}]}, "−2": {"guest": 1.38, "atom_that_it_replaces": 3.37, "nearest_neighbours": [{"element": "O", "count": 4, "mean_charge": -1.57, "in_the_perfect_crystal": -1.68}]}}}, "second_code": {"method": "Our DFT code repeated the stable states in r²SCAN as single points on VASP's structures and spins, with its own PAW files and its own energies of the elements. It then searched each for a lower electronic state, with the spin free and the atoms held. The structures, the band edges, any change in a larger supercell and any hydrogen-like estimate are taken from the first calculation, so those aren't checked. For a localised carrier only the closed shell at its structure was repeated, since its energy is taken from that.", "levels_above_valence_band": {"(−1/−2)": {"VASP_eV": 4.43, "dft_eV": 4.36, "difference_as_percent_of_the_gap": -0.9}}, "formation_energy_from_the_elements_in_mid_gap": {"VASP_eV": 7.37, "dft_eV": 7.29, "difference_as_percent": -1.0}, "search_by_charge": {"+3": "It found no state more than 0.05 eV lower.", "+2": "It found no state more than 0.05 eV lower.", "0": "It found no state more than 0.05 eV lower.", "−2": "It found no state more than 0.05 eV lower."}}}, "HSE06": {"method": {"name": "HSE06 supercell at one k-point, with the atoms relaxed from where r²SCAN left them after a search in PBEsol, and also from where the other hybrid did, and corrected for its size, with r²SCAN's changes of energy in a larger supercell of 162 atoms", "program": "Our DFT code, after the semilocal runs in VASP 6.6.1, with our own scripts for the search, the relaxations and the size correction", "known_error": "As it's run here, against 18 measured levels of s and p elements on a site (13 in Si or Ge), this method was 0.08 eV off on average, or 9% of the gap (36% at worst), and mostly too high, where guessing mid-gap is 32% off. That passed our mark. The tests of the method as it's run here weren't blind: the calculation, and our rules for which values count, were refined after results on those cases had been seen, though nothing was fitted to them. It usually binds a localised hole less deeply than the study in r²SCAN does."}, "values": {"host_band_gap_eV": 7.82, "stable_charges": null, "transition_levels": [{"charges": "+2/+1", "above_valence_band_eV": null, "below_conduction_band_eV": null}, {"charges": "+1/0", "above_valence_band_eV": null, "below_conduction_band_eV": null}, {"charges": "0/-1", "above_valence_band_eV": null, "below_conduction_band_eV": null}, {"charges": "-1/-2", "above_valence_band_eV": 3.2, "below_conduction_band_eV": 4.62}]}}, "DD-RSH-CAM": {"method": {"name": "DD-RSH-CAM supercell at one k-point, with the atoms relaxed from where r²SCAN left them after a search in PBEsol, and also from where the other hybrid did, and from its own state with a further hole, and corrected for its size, with r²SCAN's changes of energy in a larger supercell of 162 atoms", "program": "Our DFT code, after the semilocal runs in VASP 6.6.1, with our own scripts for the search, the relaxations and the size correction", "known_error": "As it's run here, against 16 measured levels of s and p elements on a site (13 in Si or Ge), this method was 0.10 eV off on average, or 10% of the gap (42% at worst), and mostly too high, where guessing mid-gap is 31% off. That passed our mark. It gave no value for 2 more. The tests of the method as it's run here weren't blind: the calculation, and our rules for which values count, were refined after results on those cases had been seen, though nothing was fitted to them. Localised holes have come out over 1 eV too deep, which for Li in MgO is over 150% of the measured depth."}, "values": {"host_band_gap_eV": 10.96, "stable_charges": null, "transition_levels": [{"charges": "+2/0", "above_valence_band_eV": null, "below_conduction_band_eV": null}, {"charges": "0/-1", "above_valence_band_eV": null, "below_conduction_band_eV": null}, {"charges": "-1/-2", "above_valence_band_eV": 5.48, "below_conduction_band_eV": 5.49}], "capture_of_a_carrier": {"charge_before": -1, "captures": "electron", "zero_phonon_line_eV": 5.49, "relaxation_energy_eV": 1.67, "mean_phonon_energy_meV": 92, "huang_rhys_factor": 18.2, "classical_barrier_to_nonradiative_capture_eV": 2.18, "emission_peak_if_radiative_eV": 3.82, "emission_width_at_300_K_eV": 0.95}}}}, "formation_energy_from_the_elements_in_mid_gap": {"about": "The guest comes from its element at 0 K, and any atom that it replaces returns to its own, so no compound limits their chemical potentials. The Fermi level is in the middle of HSE06's gap, and each method has its own lowest charge there. The elements have r²SCAN's structures and magnetic orders in each method, but for weak moments and moves worth under 0.05 eV, and any change that r²SCAN found in a larger supercell is added in each, unless the notes on HSE06 say otherwise. Unless it's noted otherwise, the r²SCAN and rev-vdW-DF2 values are VASP's, shifted by our DFT code's difference from it on single points in r²SCAN. The HSE06 value comes from the same code and supercells as its levels, with no dispersion forces. The rev-vdW-DF2 value comes from single points in VASP on r²SCAN's structures and spins, at each charge within 0.5 eV of the lowest in r²SCAN. HSE06's and rev-vdW-DF2's formation energies haven't been checked against measurements.", "r²SCAN": {"program": "VASP, shifted towards our DFT code", "charge": -1, "energy_eV": 7.29}, "HSE06": {"no_value": "It isn't settled in this method."}, "rev-vdW-DF2": {"no_value": "In r²SCAN the state in mid-gap has a localised carrier that this functional isn't expected to hold, so it wasn't run."}}, "explaining_quantities": {"about": "These are for the first supercell, and the charges that came out stable, except those whose energy is only an estimate. Each functional relaxes from the last one's structure, and stops once it's predicted to gain under 8 meV more (16 in r²SCAN, after its first step), so distances may be a few hundredths of an Å off its own minimum, or still the last one's. One k-point can split bonds that should be equal, by as much as 6% for a soft centre in a narrow gap, and so a splitting of that size doesn't show a real distortion. A guest's move off its site may be false too. Orbitals are Kohn–Sham ones at the supercell's one k-point, which misses the band edges, and count from that functional's own valence-band top with no correction for the cell's charge, so they aren't transition levels. The nearest atoms needn't all be bonded.", "host_band_edges_on_r²SCAN's_structure_with_the_mean_potentials_aligned": {"r²SCAN": {"valence_band_top_eV": 0.0, "conduction_band_bottom_eV": 6.6}, "HSE06": {"valence_band_top_eV": -0.89, "conduction_band_bottom_eV": 6.9}}, "host_static_permittivity_in_r²SCAN_principal_values": [4.4, 4.4, 4.6], "r²SCAN": {"moments_and_shares": "within VASP's atomic spheres", "nearest_atoms_of_the_replaced_atom_Å": {"O": [1.61, 1.61, 1.62, 1.62]}, "by_charge": {"+3": {"is_settled": false, "nearest_atoms_Å": {"O": [1.86, 1.99, 2.01, 2.08]}, "guest_off_its_site_Å": 2.24, "largest_move_of_a_host_atom_Å": 2.06, "the_cell's_moment_μB": 1, "moment_on_the_guest_μB": 0.01, "highest_filled_orbital": {"eV": 0.26, "percent_on_the_guest": 3}, "lowest_empty_orbital": {"eV": 0.89, "percent_on_the_guest": 3}}, "+2": {"is_settled": false, "nearest_atoms_Å": {"O": [1.83, 1.86, 2.13, 2.26]}, "guest_off_its_site_Å": 2.02, "largest_move_of_a_host_atom_Å": 1.83, "the_cell's_moment_μB": 2, "moment_on_the_guest_μB": 0.01, "highest_filled_orbital": {"eV": 1.05, "percent_on_the_guest": 10}, "lowest_empty_orbital": {"eV": 1.75, "percent_on_the_guest": 1}}, "0": {"is_settled": false, "nearest_atoms_Å": {"O": [1.83, 1.83, 1.86, 1.87]}, "guest_off_its_site_Å": 0.14, "largest_move_of_a_host_atom_Å": 0.35, "the_cell's_moment_μB": 2, "moment_on_the_guest_μB": 0.2, "highest_filled_orbital": {"eV": 0.4, "percent_on_the_guest": 3}, "lowest_empty_orbital": {"eV": 0.77, "percent_on_the_guest": 14}}, "-1": {"nearest_atoms_Å": {"O": [1.82, 1.82, 1.85, 1.85]}, "guest_off_its_site_Å": 0.13, "largest_move_of_a_host_atom_Å": 0.41, "percent_of_the_trapped_carrier_on_the_guest": 43}, "-2": {"nearest_atoms_Å": {"O": [1.91, 1.91, 1.93, 1.93]}, "guest_off_its_site_Å": 0.2, "largest_move_of_a_host_atom_Å": 0.5, "the_cell's_moment_μB": 0, "highest_filled_orbital": {"eV": 2.04, "percent_on_the_guest": 32}, "lowest_empty_orbital": {"eV": 7.26, "percent_on_the_guest": 2}}}}, "HSE06": {"moments_and_shares": "Hirshfeld's and Voronoi's, in our DFT code", "nearest_atoms_of_the_replaced_atom_Å": {"O": [1.61, 1.61, 1.61, 1.61]}, "by_charge": {"+4": {"is_settled": false, "nearest_atoms_Å": {"O": [1.98, 1.98, 1.99, 2.02]}, "guest_off_its_site_Å": 2.4, "largest_move_of_a_host_atom_Å": 1.44, "the_cell's_moment_μB": 0, "highest_filled_orbital": {"eV": 0.28, "percent_on_the_guest": 0}, "lowest_empty_orbital": {"eV": 5.86, "percent_on_the_guest": 3}}, "+2": {"is_settled": false, "nearest_atoms_Å": {"O": [1.83, 1.84, 2.15, 2.32]}, "guest_off_its_site_Å": 1.99, "largest_move_of_a_host_atom_Å": 1.78, "the_cell's_moment_μB": 2, "moment_on_the_guest_μB": 0.0, "highest_filled_orbital": {"eV": 1.08, "percent_on_the_guest": 7}, "lowest_empty_orbital": {"eV": 3.63, "percent_on_the_guest": 0}}, "+1": {"is_settled": false, "nearest_atoms_Å": {"O": [1.75, 1.76, 2.24, 2.38]}, "guest_off_its_site_Å": 0.66, "largest_move_of_a_host_atom_Å": 2.05, "the_cell's_moment_μB": 1, "moment_on_the_guest_μB": 0.01, "highest_filled_orbital": {"eV": 1.25, "percent_on_the_guest": 3}, "lowest_empty_orbital": {"eV": 4.87, "percent_on_the_guest": 1}}, "0": {"is_settled": false, "nearest_atoms_Å": {"O": [1.78, 1.8, 1.87, 2.07]}, "guest_off_its_site_Å": 0.36, "largest_move_of_a_host_atom_Å": 0.44, "the_cell's_moment_μB": 2, "moment_on_the_guest_μB": 0.15, "highest_filled_orbital": {"eV": 0.62, "percent_on_the_guest": 2}, "lowest_empty_orbital": {"eV": 2.03, "percent_on_the_guest": 15}}, "-1": {"is_settled": false, "nearest_atoms_Å": {"O": [1.84, 1.84, 1.86, 1.87]}, "guest_off_its_site_Å": 0.13, "largest_move_of_a_host_atom_Å": 0.42, "the_cell's_moment_μB": 1, "moment_on_the_guest_μB": 0.17, "highest_filled_orbital": {"eV": 1.09, "percent_on_the_guest": 6}, "lowest_empty_orbital": {"eV": 2.43, "percent_on_the_guest": 19}}, "-2": {"is_settled": false, "nearest_atoms_Å": {"O": [1.9, 1.9, 1.92, 1.92]}, "guest_off_its_site_Å": 0.19, "largest_move_of_a_host_atom_Å": 0.49, "the_cell's_moment_μB": 0, "highest_filled_orbital": {"eV": 1.85, "percent_on_the_guest": 16}, "lowest_empty_orbital": {"eV": 8.46, "percent_on_the_guest": 1}}}}, "DD-RSH-CAM": {"moments_and_shares": "Hirshfeld's and Voronoi's, in our DFT code", "nearest_atoms_of_the_replaced_atom_Å": {"O": [1.59, 1.59, 1.59, 1.59]}, "by_charge": {"+3": {"is_settled": false, "nearest_atoms_Å": {"O": [1.92, 1.95, 2.0, 2.03]}, "guest_off_its_site_Å": 2.22, "largest_move_of_a_host_atom_Å": 2.12, "the_cell's_moment_μB": 1, "moment_on_the_guest_μB": 0.01, "highest_filled_orbital": {"eV": 0.73, "percent_on_the_guest": 1}, "lowest_empty_orbital": {"eV": 6.75, "percent_on_the_guest": 2}}, "+2": {"is_settled": false, "nearest_atoms_Å": {"O": [1.82, 1.82, 2.13, 2.28]}, "guest_off_its_site_Å": 2.02, "largest_move_of_a_host_atom_Å": 1.81, "the_cell's_moment_μB": 2, "moment_on_the_guest_μB": 0.0, "highest_filled_orbital": {"eV": 1.19, "percent_on_the_guest": 3}, "lowest_empty_orbital": {"eV": 7.63, "percent_on_the_guest": 0}}, "0": {"is_settled": false, "nearest_atoms_Å": {"O": [1.79, 1.79, 2.05, 2.08]}, "guest_off_its_site_Å": 0.46, "largest_move_of_a_host_atom_Å": 0.55, "the_cell's_moment_μB": 2, "moment_on_the_guest_μB": 0.03, "highest_filled_orbital": {"eV": 0.91, "percent_on_the_guest": 6}, "lowest_empty_orbital": {"eV": 6.52, "percent_on_the_guest": 2}}, "-1": {"is_settled": false, "nearest_atoms_Å": {"O": [1.83, 1.84, 1.86, 2.14]}, "guest_off_its_site_Å": 0.42, "largest_move_of_a_host_atom_Å": 0.58, "the_cell's_moment_μB": 1, "moment_on_the_guest_μB": 0.01, "highest_filled_orbital": {"eV": 1.53, "percent_on_the_guest": 8}, "lowest_empty_orbital": {"eV": 7.15, "percent_on_the_guest": 1}}, "-2": {"is_settled": false, "nearest_atoms_Å": {"O": [1.89, 1.89, 1.9, 1.9]}, "guest_off_its_site_Å": 0.19, "largest_move_of_a_host_atom_Å": 0.52, "the_cell's_moment_μB": 0, "highest_filled_orbital": {"eV": 1.92, "percent_on_the_guest": 9}, "lowest_empty_orbital": {"eV": 11.63, "percent_on_the_guest": 1}}}}}, "structure": {"host": {"relaxed_in": "r²SCAN", "relaxed_by": "our DFT code", "cell": {"a": 4.92, "c": 5.416}, "sites": [["Si", "3a", 0.4689, 0, "2/3"], ["O", "6c", 0.1439, 0.7308, 0.5489]], "starting_structure": "a measured one from the Crystallography Open Database"}, "defect_in_r²SCAN": {"supercell_vectors_Å": [[-4.92, -8.521, 0.0], [-9.839, 0.0, 0.0], [0.0, 0.0, -10.832]], "the_16_nearest_atoms_from_the_guest_by_charge_Å": {"+3, not settled": [["O", -1.34, -0.56, 1.16], ["O", -1.12, 0.54, -1.56], ["O", 1.61, 1.11, 0.46], ["O", 1.64, -0.96, -0.86], ["Si", 2.75, 0.06, -0.17], ["Si", -0.93, -2.04, 1.73], ["O", -2.61, 0.25, -1.3], ["O", -2.69, -1.01, -0.91], ["O", 0.55, -1.82, 2.38], ["Si", -0.72, 2.13, -2.15], ["O", -0.81, -2.99, 0.43], ["Si", 1.57, 2.29, 1.66], ["O", 0.74, 1.72, -2.66], ["O", 0.5, 1.75, 2.72], ["O", -0.61, 3.18, -0.95], ["Si", 1.71, -2.2, -1.99]], "+2, not settled": [["O", -1.1, -0.6, 1.34], ["O", -0.92, 0.5, -1.54], ["O", 1.79, 1.01, 0.57], ["O", 1.84, -1.08, -0.76], ["Si", -0.7, -2.04, 1.84], ["Si", -0.51, 1.97, -2.04], ["Si", 2.9, -0.04, -0.08], ["O", -2.99, -0.1, -0.85], ["O", -0.48, 3.04, -0.81], ["O", -0.6, -3.08, 0.58], ["O", -2.83, -1.35, -0.68], ["O", 0.8, -1.95, 2.51], ["Si", 1.76, 2.16, 1.76], ["O", 1.0, 1.84, -2.58], ["O", 0.72, 1.64, 2.87], ["Si", 1.9, -2.31, -1.87]], "0, not settled": [["O", -0.98, 1.43, 0.58], ["O", -0.96, -1.46, -0.56], ["O", 1.1, 0.48, -1.42], ["O", 1.1, -0.49, 1.43], ["Si", 1.6, 1.96, -1.85], ["Si", 1.61, -1.97, 1.87], ["Si", -0.9, 2.44, 1.84], ["Si", -0.89, -2.46, -1.82], ["O", 1.61, 2.96, -0.58], ["O", 1.63, -2.97, 0.61], ["O", -1.83, 1.81, -2.4], ["O", -1.83, -1.82, 2.41], ["O", 0.58, 2.56, 2.45], ["O", 0.59, -2.58, -2.44], ["O", -1.85, -1.87, -2.98], ["O", -1.86, 1.84, 3.0]], "-1": [["O", -0.9, -1.51, -0.5], ["O", -0.9, 1.51, 0.49], ["O", 0.98, 0.47, -1.5], ["O", 0.98, -0.47, 1.5], ["Si", 1.55, 1.9, -1.87], ["Si", 1.56, -1.9, 1.87], ["Si", -0.88, 2.42, 1.78], ["Si", -0.88, -2.43, -1.79], ["O", 1.63, -2.94, 0.62], ["O", 1.63, 2.94, -0.61], ["O", -1.84, -1.88, 2.42], ["O", -1.85, 1.87, -2.42], ["O", 0.58, 2.58, 2.45], ["O", 0.59, -2.6, -2.45], ["O", -1.85, 1.84, 2.97], ["O", -1.84, -1.85, -2.98]], "-2": [["O", -1.1, -1.47, -0.51], ["O", -1.1, 1.47, 0.51], ["O", 1.14, 0.4, -1.5], ["O", 1.14, -0.41, 1.5], ["Si", 1.65, 1.83, -1.85], ["Si", 1.65, -1.84, 1.86], ["Si", -0.91, -2.4, -1.75], ["Si", -0.91, 2.39, 1.75], ["O", 1.68, 2.9, -0.61], ["O", 1.68, -2.91, 0.61], ["O", -1.78, 1.87, -2.4], ["O", -1.78, -1.88, 2.41], ["O", 0.59, 2.54, 2.39], ["O", 0.59, -2.54, -2.39], ["O", -3.74, 0.7, -1.13], ["O", -3.74, -0.71, 1.14]]}}}, "notes": {"on all the methods": ["Charges from +4 to −4 were calculated, in a supercell of 72 atoms whose images lie 9.8 Å apart. There, at one mean-value k-point, away from Γ, VASP relaxed 100 defect structures with PBEsol, and then, with r²SCAN, the best at each charge that the defect held. A relaxation stops, often at its first step in the second functional, once it is predicted to gain under 4 meV more in the first or 8 meV in the second (16 after its first step), and that gain is counted. One that runs out of steps may have up to 50 meV left. The size correction (after Kumagai and Oba) uses a static permittivity of 4.4 to 4.6 by axis. Of the structures in PBEsol, 44 began from random distortions, at charges of +3, +2, +1, 0 and −2, and 16 of these came to no usable end. Where PBEsol left other forms near the best there, the lowest few were relaxed in r²SCAN too. Last, ten in PBEsol began from the best structure of a nearby charge. That stage found no clearly lower state that is counted.", "Only the nearest neighbours are listed, so longer bonds may be left out.", "Every value leaves out spin–orbit coupling, which in r²SCAN hardly changes the host's gap.", "The host was relaxed with its symmetry kept. On a coarser k-mesh that both codes took, VASP's gap with the supercell's PAW files differs from our DFT code's in HSE06 by −0.005 eV (−0.1%), and in DD-RSH-CAM by −0.001 eV (+0.0%).", "DD-RSH-CAM's share of exact exchange comes from the electronic permittivity in r²SCAN, and wasn't made self-consistent. Fitted to the screening in the random-phase approximation on r²SCAN's bands, its inverse range is 1.42 Å⁻¹.", "The search can still miss a lower structure. In 91 settled defects of a random sample, twelve further random starting structures at each charge that they held lowered the least energy at some Fermi level by over 0.1 eV in 11, in r²SCAN's first supercell. The median of those falls was 0.4 eV (17% of the gap), and the largest 1.9 eV. Counting unstable charges too, 27 of 424 states fell by over 0.1 eV. This record's values include no such further random structures.", "To scale any error here, 0.1 eV is 1.3% of this crystal's gap in HSE06. The tests and other runs of ours that the methods' notes cite mostly used earlier builds of the programs."], "on r²SCAN": ["Aligned by the mean electrostatic potential, HSE06's valence-band top lies 0.89 eV below r²SCAN's, and its conduction-band bottom 0.30 eV above r²SCAN's, whose gap is 6.60 eV with the supercell's settings. Unless it is said below, a deep level stays put while those edges move, so its depth changes by that edge's shift.", "With r²SCAN, VASP also relaxed the states that are stable or nearly so in a larger supercell, of 162 atoms whose images lie 13.8 Å apart, and corrected them likewise. That changed their energies by +0.34 eV at +3, +0.21 eV at +2, +0.13 eV at +1, −0.03 eV at 0, −0.01 eV at −1 with the hole trapped and +0.03 eV at −2. The results include those changes, while the structures and the relaxation that follows a capture are the first cell's. Any other charge takes the change of the nearest one that was repeated without a trapped carrier. Counting from the valence-band top, the first cell alone gave (+3/+2) at 0.14 eV; (+2/0) at 1.31 eV; (0/−1) unsettled at 1.41 eV; (−1/−2) at 4.38 eV. Not all of that is settled. A still larger cell might move (+3/+2) and (+2/0) by up to as much again, either way.", "At the level (−1/−2) the hole is localised on a single Zn (one with 4 O neighbours). Its energy is taken from the orbital that it empties, in the distorted cell with that orbital filled, since r²SCAN would spread it out, and moves with the valence-band top from r²SCAN to HSE06.", "At a charge of −2, it has 4 O at 1.92 Å, where Si had 4 O at 1.61 Å. At a charge of 0, with two unpaired electrons and 83% of the atoms' spin on four O and one Zn, it has 4 O at 1.83 to 1.87 Å, where Si had 4 O at 1.61 Å. At a charge of +2, with two unpaired electrons and 83% of the atoms' spin on two O, it has 3 O at 1.83 to 2.13 Å, where Si had 4 O at 1.61 Å (of which 2 O are now 3.12 to 3.21 Å away), and lies 2.0 Å off the site, and one O atom has moved 1.8 Å off its site, and two O have formed a bond of 1.27 Å. At a charge of +3, with one unpaired electron and 82% of the atoms' spin on three O, it has 4 O at 1.86 to 2.08 Å, where Si had 4 O at 1.61 Å (of which 2 O are now 2.92 to 3.02 Å away), and lies 2.2 Å off the site, and one O atom has moved 2.1 Å off its site, and two O have formed a bond of 1.32 Å. At a charge of −1 the defect has the localised hole. 43% of its orbital is on one Zn, with 51% in all on four O nearby. The Zn's 4 bonds to O, of 1.92 Å, shorten by 0.08 Å.", "The following capture's numbers are only for information, and aren't settled, since the carrier is loosely trapped, and in an earlier test in GaN such a one's emission came out 0.8 eV too low, or 23% of its gap. At a charge of −1 the defect can capture an electron from the conduction-band bottom, which frees 3.36 eV. The atoms then move, by 2.5 amu^½ Å in mass-weighted distance, and give 0.98 eV to phonons, so the emission peaks at 2.39 eV. Of that relaxation, 0.40 eV is the correction for the cell's size, mostly for the ions' polarisation beyond it. The motion and its forces are only those within the cell. By the forces that set off that motion, the phonons' mean energy is 100 meV, and so the Huang–Rhys factor is 9.8. That makes the band 0.74 eV wide at half its height in the cold, and 0.75 eV at 300 K. The two states' parabolas cross 1.5 eV up, which is the classical barrier to capture without light. Any error in HSE06's gap passes into these energies.", "The spin isn't settled, since in the first supercell, with no unpaired electrons the charge of +2 lies only about 0.02 eV higher than with two.", "At a charge of +3 the last hole lies on the host, is repelled by the defect, and is bound by less than the valence-band top moves from r²SCAN to HSE06, so that charge isn't counted. At a charge of 0 the second hole comes out 2.99 eV less deep than the first, but from plain r²SCAN, which tends to spread such carriers. So that charge may well lie lower, and its energy and levels aren't settled. By this method a hole also traps itself in the perfect crystal, by 0.68 eV, so no more than the rest of its depth binds it to the defect. Whether a charge more positive than 0 is stable isn't known, since that turns on an energy that this method can't give.", "These numbers aren't settled, and are only for information. With the Fermi level at the valence-band top, the formation energy came out at 2.79 eV at a charge of +3, 2.80 eV at +2, 4.31 eV at +1 and 5.19 eV at 0. Counted from the valence-band top, the runs put the level (+3/+2) at 0.01 eV, the level (+2/0) at 1.19 eV and the level (0/−1) at 1.44 eV.", "O₂ is taken as no richer than at 1000 K and 1 bar, and all else is at 0 K. With the Fermi level less than 2.27 eV below the conduction-band bottom its energy is below zero, so it would form until it had pushed the Fermi level back.", "The supercell's shape and volume were held, and the strain around this Zn reaches its images, so the formation energies may be too high or too low.", "The size correction reaches 1.9 eV in the first supercell, so the energy at a charge of −2 is less sure. In GaN, two holes that spread as far over their neighbours as this one still came out about 0.2 eV too deep, or 6% of its gap, in the larger supercell. HSE06 often makes so wide a gap too narrow, by a few tenths of an eV or, in the widest, by over 2 eV, so levels may lie further from one edge or both than is given, and one just inside the true gap may be missed. The edges' error also passes into the formation energies of charged states, and of those with a shallow or localised carrier.", "The chemical potentials rest on energies at 0 K in r²SCAN, by our DFT code, of the elements, the host and any competing phases, each relaxed within its symmetry and searched for lower magnetic states in small cells. Those phases were picked from lists of known and predicted crystals by earlier calculations and learned potentials' estimates, so one may have been missed. Unmeasured cells that seem to be only the host with a little of the guest weren't counted.", "Between the charges +3 and +2 this Zn's Bader charge changes by only 0.05 e, so the carriers that make that difference probably lie mostly on the host's atoms.", "Between the charges +2 and 0 this Zn's Bader charge changes by only 0.18 e, so the carriers that make that difference probably lie mostly on the host's atoms.", "Between the charges 0 and −2 this Zn's Bader charge changes by only 0.16 e, so the carriers that make that difference probably lie mostly on the host's atoms.", "At a charge of +2 and +3 it has moved so far that it is really an interstitial beside a vacancy."], "on HSE06": ["Our DFT code then relaxed the perfect cell and 14 of the defect's structures in HSE06, on the same lattice. The perfect cell's atoms moved by up to 0.01 Å, which gained 0.03 eV, and the defect's structures were given the same moves beforehand. The valence-band top and the gap of 7.82 eV are HSE06's by our DFT code for the crystal's own cell, whose atoms were relaxed likewise, but on a k-mesh and with its symmetry kept. That widened the gap by 0.03 eV.", "The study in r²SCAN has these doubts. At a charge of +3 the last hole lies on the host, is repelled by the defect, and is bound by less than the valence-band top moves from r²SCAN to HSE06, so that charge isn't counted. At a charge of 0 the second hole comes out 2.99 eV less deep than the first, but from plain r²SCAN, which tends to spread such carriers. So that charge may well lie lower, and its energy and levels aren't settled. By this method a hole also traps itself in the perfect crystal, by 0.68 eV, so no more than the rest of its depth binds it to the defect. Whether a charge more positive than 0 is stable isn't known, since that turns on an energy that this method can't give. The hybrid started only from its structures and what those became in the other hybrid, so a level beside a charge of 0 isn't settled here either.", "A charge of +4 isn't counted, since in r²SCAN the last carrier at +3 lies on the host, and is repelled by the defect.", "At each structure's end our DFT code searched for a lower electronic state, with the net spin free. The atoms were held in that search, so it can miss a state that is lower only once they have moved. For the states that count it found none more than 0.03 eV lower.", "At a charge of +3 the defect was also relaxed from the structure and spin that it first had in DD-RSH-CAM, which gave no clearly lower state that it holds tightly. At a charge of +1 the defect was also relaxed from the structure and spin that it first had in DD-RSH-CAM, which gave no clearly lower state that it holds tightly. At a charge of 0 the defect was also relaxed from the structure and spin that it first had in DD-RSH-CAM, which gave no clearly lower state that it holds tightly. At a charge of −1 the defect was also relaxed from the structure and spin that it first had in DD-RSH-CAM, which gave no clearly lower state that it holds tightly.", "With r²SCAN, VASP also relaxed the states that are stable or nearly so in a larger supercell, of 162 atoms whose images lie 13.8 Å apart, and corrected them likewise. That changed their energies by +0.34 eV at +3, +0.21 eV at +2, +0.13 eV at +1, −0.03 eV at 0, −0.01 eV at −1 and +0.03 eV at −2. HSE06 wasn't run in that cell, and its energies at those charges are given the same changes. A still larger cell might move a level by up to as much again, either way. Any other charge takes the change of the nearest one that was repeated without a trapped carrier. Where its own hole is spread and not trapped, that state takes the change of the one without it.", "As the Fermi level rises through the gap, the defect's charge seems to go from +4 to +2, then +1, then 0, then −1, then −2. (+4/+2) isn't settled, and came out 0.48 eV above the valence-band top and 7.34 eV below the conduction-band bottom.", "Counting from the valence-band top, the study from r²SCAN's energies, in HSE06's gap of 7.79 eV on r²SCAN's structure, has (+3/+2) at 0.01 eV; (+2/0) at 1.19 eV; (0/−1) unsettled at 1.44 eV; (−1/−2) at 4.43 eV. That study's energy at a charge of −1 isn't plain r²SCAN's, whose self-interaction tends to spread a carrier. The trapped hole's energy is taken from its orbital, as calculated in the same structure without that carrier. Not all of that study's levels are settled.", "At a charge of −2, it has 4 O at 1.91 Å, where Si had 4 O at 1.61 Å. At a charge of −1, with one unpaired electron and 90% of the atoms' spin on four O and one Zn, it has 4 O at 1.84 to 1.87 Å, where Si had 4 O at 1.61 Å. At a charge of 0, with two unpaired electrons and 41% of the atoms' spin on one O, it has 4 O at 1.78 to 2.07 Å, where Si had 4 O at 1.61 Å, and lies 0.4 Å off the site. At a charge of +1, with one unpaired electron and 93% of the atoms' spin on two O, it has 2 O at 1.76 Å, where Si had 4 O at 1.61 Å (of which 2 O are now 2.24 to 2.38 Å away), and lies 0.7 Å off the site, and one O atom has moved 2.1 Å off its site, and two O have formed a bond of 1.32 Å. At a charge of +2, with two unpaired electrons and 92% of the atoms' spin on two O, it has 3 O at 1.83 to 2.15 Å, where Si had 4 O at 1.61 Å (of which 2 O are now 3.17 to 3.31 Å away), and lies 2.0 Å off the site, and one O atom has moved 1.8 Å off its site, and two O have formed a bond of 1.20 Å.", "The defect's own relaxation in HSE06 gained 2.70 eV at +4, 0.07 eV at +3, 0.16 eV at +2, 0.05 eV at +1, 0.19 eV at 0, 0.03 eV at −1 and 0.01 eV at −2. With self-interaction taken out, the study in r²SCAN traps a hole 4.43 eV from the valence-band top, at a charge of −1. Methods can differ by half an eV or more on such a carrier, even on one structure.", "The atoms then move, by 2.4 amu^½ Å in mass-weighted distance, and give 0.92 eV to phonons, so the emission peaks at 3.70 eV. Of that relaxation, 0.42 eV is the correction for the cell's size, mostly for the ions' polarisation beyond it. The motion and its forces are only those within the cell. That makes the band 0.73 eV wide at half its height in the cold, and 0.74 eV at 300 K. The two states' parabolas cross 3.7 eV up, which is the classical barrier to capture without light. Any error in HSE06's gap passes into these energies. Stiff modes rule the phonons' mean energy, so the Huang–Rhys factor is a lower bound. This hybrid's light, as it's calculated here, wasn't checked against measurement.", "HSE06 often makes so wide a gap too narrow, by a few tenths of an eV or, in the widest, by over 2 eV, so levels may lie further from one edge or both than is given, and one just inside the true gap may be missed.", "The search can miss holes that are trapped on separate anions, and the hybrid was given a further start for them only where its notes say so, on one choice of atoms. So a state with several holes may lie lower than any here, by some tenths of an eV or more, which would move or add levels on the valence band's side.", "At a charge of +2 it has moved so far that it is really an interstitial beside a vacancy."], "on DD-RSH-CAM": ["Our DFT code then relaxed the perfect cell and 15 of the defect's structures in DD-RSH-CAM, on the same lattice. The perfect cell's atoms moved by up to 0.10 Å, which gained 1.05 eV, and the defect's structures were given the same moves beforehand. The valence-band top and the gap of 10.96 eV are DD-RSH-CAM's by our DFT code for the crystal's own cell, whose atoms were relaxed likewise, but on a k-mesh and with its symmetry kept. That widened the gap by 0.13 eV. DD-RSH-CAM's share of exact exchange falls from 100% at short range to 42% at long range, which is the inverse of the crystal's electronic permittivity, and is half way between at 0.3 Å.", "The study in r²SCAN has these doubts. At a charge of +3 the last hole lies on the host, is repelled by the defect, and is bound by less than the valence-band top moves from r²SCAN to HSE06, so that charge isn't counted. At a charge of 0 the second hole comes out 2.99 eV less deep than the first, but from plain r²SCAN, which tends to spread such carriers. So that charge may well lie lower, and its energy and levels aren't settled. By this method a hole also traps itself in the perfect crystal, by 0.68 eV, so no more than the rest of its depth binds it to the defect. Whether a charge more positive than 0 is stable isn't known, since that turns on an energy that this method can't give. But for a further hole, the hybrid started only from its structures and what those became in the other hybrid, so a level beside a charge of 0 isn't settled here either.", "A charge of +3 isn't counted, since in r²SCAN the last carrier at +3 lies on the host, and is repelled by the defect.", "At each structure's end our DFT code searched for a lower electronic state, with the net spin free. The atoms were held in that search, so it can miss a state that is lower only once they have moved. For the states that count it found none more than 0.03 eV lower.", "At a charge of +4 the defect was also relaxed from the structure and spin that it first had in HSE06, which gave no clearly lower state that it holds tightly. At a charge of +1 the defect was also relaxed from the structure and spin that it first had in HSE06, which gave no clearly lower state that it holds tightly. At a charge of 0 the defect was also relaxed from the structure and spin that it first had in HSE06, which gave the state that counts, whose gain on relaxing is from there. At a charge of −1 the defect was also relaxed from the structure and spin that it first had in HSE06, which gave no clearly lower state that it holds tightly. At a charge of +1 the defect was also relaxed from this hybrid's state at a charge of 0, with a further hole put on another O nearby, which gave no clearly lower state with that hole trapped.", "With r²SCAN, VASP also relaxed the states that are stable or nearly so in a larger supercell, of 162 atoms whose images lie 13.8 Å apart, and corrected them likewise. That changed their energies by +0.34 eV at +3, +0.21 eV at +2, +0.13 eV at +1, −0.03 eV at 0, −0.01 eV at −1 and +0.03 eV at −2. DD-RSH-CAM wasn't run in that cell, and its energies at those charges are given the same changes. A still larger cell might move a level by up to as much again, either way. Any other charge takes the change of the nearest one that was repeated without a trapped carrier. Where its own hole is spread and not trapped, that state takes the change of the one without it.", "As the Fermi level rises through the gap, the defect's charge seems to go from +3 to +2, then 0, then −1, then −2. (+3/+2) isn't settled, and came out 1.78 eV above the valence-band top and 9.18 eV below the conduction-band bottom. (+2/0) isn't settled, and came out 3.47 eV above the valence-band top and 7.49 eV below the conduction-band bottom. It takes more than one electron at once, but there the charge +1 lies 0.10 eV higher, so near that a negative U isn't shown. (0/−1) isn't settled, and came out 4.34 eV above the valence-band top and 6.62 eV below the conduction-band bottom. (−1/−2) lies 5.48 eV above the valence-band top and 5.49 eV below the conduction-band bottom.", "Counting from the valence-band top, the study from r²SCAN's energies, in HSE06's gap of 7.8 eV, has (+3/+2) at 0.01 eV; (+2/0) at 1.19 eV; (0/−1) unsettled at 1.44 eV; (−1/−2) at 4.43 eV. That puts (+3/+2) 7.78 eV, (+2/0) 6.60 eV and (−1/−2) 3.36 eV below HSE06's conduction-band bottom. That study's energy at a charge of −1 isn't plain r²SCAN's, whose self-interaction tends to spread a carrier. The trapped hole's energy is taken from its orbital, as calculated in the same structure without that carrier. Not all of that study's levels are settled.", "At a charge of −2, it has 4 O at 1.90 Å, where Si had 4 O at 1.59 Å. At a charge of −1, with one unpaired electron and 90% of the atoms' spin on one O, it has 4 O at 1.83 to 2.14 Å, where Si had 4 O at 1.59 Å, and lies 0.4 Å off the site. At a charge of 0, with two unpaired electrons and 90% of the atoms' spin on two O, it has 4 O at 1.79 to 2.08 Å, where Si had 4 O at 1.59 Å, and lies 0.5 Å off the site. At a charge of +2, with two unpaired electrons and 95% of the atoms' spin on two O, it has 3 O at 1.82 to 2.13 Å, where Si had 4 O at 1.59 Å (of which 2 O are now 3.22 to 3.31 Å away), and lies 2.0 Å off the site, and one O atom has moved 1.8 Å off its site, and two O have formed a bond of 1.17 Å. At a charge of +3, with one unpaired electron and 89% of the atoms' spin on one O, it has 4 O at 1.92 to 2.03 Å, where Si had 4 O at 1.59 Å (of which 2 O are now 2.85 Å away), and lies 2.2 Å off the site, and one O atom has moved 2.1 Å off its site, and two O have formed a bond of 1.36 Å.", "The defect's own relaxation in DD-RSH-CAM gained 1.39 eV at +3, 0.41 eV at +2, 0.42 eV at +1, 0.74 eV at 0, 1.03 eV at −1 and 0.08 eV at −2. With self-interaction taken out, the study in r²SCAN traps a hole 4.43 eV from the valence-band top, at a charge of −1. Methods can differ by half an eV or more on such a carrier, even on one structure.", "At a charge of −1 the defect can capture an electron from the conduction-band bottom, which frees 5.49 eV. The atoms then move, by 2.8 amu^½ Å in mass-weighted distance, and give 1.67 eV to phonons, so the emission peaks at 3.82 eV. Of that relaxation, 0.42 eV is the correction for the cell's size, mostly for the ions' polarisation beyond it. The motion and its forces are only those within the cell. By the forces that set off that motion, the phonons' mean energy is 92 meV, and so the Huang–Rhys factor is 18. That makes the band 0.92 eV wide at half its height in the cold, and 0.95 eV at 300 K. The two states' parabolas cross 2.2 eV up, which is the classical barrier to capture without light. Any error in DD-RSH-CAM's gap passes into these energies. Stiff modes rule the phonons' mean energy, so the Huang–Rhys factor is a lower bound. This hybrid's light, as it's calculated here, wasn't checked against measurement.", "These further numbers aren't settled. A state at a charge of +4 isn't counted, since in the hybrid even the atoms far from the defect moved a long way. If it is counted, then by DD-RSH-CAM's own states, at +4, +3, +2, +1, 0, −1 and −2, (+4/+2) lies 2.38 eV above the valence-band top.", "In our tests on oxides of Zn, Cd or main-group metals, DD-RSH-CAM's gap was usually wider than the measured one, in nine of them by 0.7 eV on average. So this gap may be too wide, and levels may lie nearer one edge or both than is given.", "The search can miss holes that are trapped on separate anions, and the hybrid was given a further start for them only where its notes say so, on one choice of atoms. So a state with several holes may lie lower than any here, by some tenths of an eV or more, which would move or add levels on the valence band's side.", "At a charge of +2, some of the holes are in a bond between the host's own O atoms. We have no sound result for such a bond in the perfect crystal, which may form it as readily, so a level at which it forms may be the host's rather than the guest's.", "A further hole began with its spin parallel to the others. ", "At a charge of +2 and +3 it has moved so far that it is really an interstitial beside a vacancy."]}, "run_times": ["HSE06 single point, with a search for lower states, in our DFT code, 2 runs (72 atoms): 8 to 12 s each on one H200.", "HSE06 relaxation, with a search for lower states, in our DFT code, 16 runs (72 atoms): 12 to 40 s each on one H200.", "HSE06 band edges of the host in our DFT code (9 atoms): 10 s on 16 vCPUs (AMD EPYC).", "HSE06 relaxation of the host's own cell in our DFT code (9 atoms): 19 s on 8 vCPUs (AMD EPYC).", "HSE06 band edges of the host in our DFT code (9 atoms): 29 s on 8 vCPUs (Intel Xeon).", "DD-RSH-CAM single point, with a search for lower states, in our DFT code, 2 runs (72 atoms): 14 to 22 s each on one H200.", "DD-RSH-CAM relaxation, with a search for lower states, in our DFT code, 16 runs (72 atoms): 17 to 66 s each on one H200.", "DD-RSH-CAM band edges of the host in our DFT code (9 atoms): 22 s on 16 vCPUs (AMD EPYC).", "DD-RSH-CAM relaxation of the host's own cell in our DFT code (9 atoms): 56 s on 8 vCPUs (AMD EPYC).", "DD-RSH-CAM band edges of the host in our DFT code (9 atoms): 30 s on 8 vCPUs (AMD EPYC).", "DD-RSH-CAM relaxation, with a search for lower states, in our DFT code (72 atoms): 3,442 s on 8 vCPUs (Intel Xeon).", "HSE06 single point of a reference in our DFT code, 2 runs (2 atoms): 11 to 28 s each on 8 vCPUs (AMD EPYC).", "r²SCAN single point, with a search for lower states, in our DFT code, 6 runs (72 atoms): 33 to 106 s each on 8 vCPUs (AMD EPYC, Intel Xeon).", "r²SCAN single point of a reference in our DFT code, 2 runs (2 atoms): 3 to 6 s each on 8 vCPUs (AMD EPYC)."]}